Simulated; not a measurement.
{"material": "P4/mmm BaNb₇O₉(001) on Fm-3m ScS(100)", "family": "joints between two conductors", "design": {"substrate": "ScS", "film": "BaNb7O9", "fit": 1}, "method": "One abrupt interface between two stoichiometric slabs in vacuum, at 0 K, with the film strained to the substrate. Indices are on the axes of each space group's standard setting. Each crystal was relaxed beforehand in r²SCAN+rVV10 in VASP. The learned potential PET-MAD ranked its faces and endings, and with D3 chose the arrangement, and but for magnetic metals and some other magnets set the film's thinning and inner displacements and each slab's far face, which DFT holds as they are. r²SCAN+rVV10 in our DFT code (PAW, 480 eV, dipole correction) relaxed up to 6 Å on each side of the interface, and the same atoms of each slab alone, for up to three pairs of endings. The values are those of the pair with the highest work of separation less the cost of its two cuts, which is the potential's less what the bare slabs gain in DFT.", "check_against_measurements": {"summary": "The works were compared with published values for 30 pairs. The 6 pairs of solid elements, whose values rest on estimated surface energies, were 0.27 J/m² off (root mean square), but the 24 of a metal on a carbide, nitride or boride, mostly measured as liquid drops and then raised by 28% (the median by which the solid metals' calculated surface energies exceed their liquids' measured surface tensions), were 1.3 J/m² too high on average, and their differences hardly beat predicting none (1.15 against 1.26 J/m²). The work functions of 41 faces, nearly all of elements, were 0.31 eV off, and 0.11 eV too low on average. Works between other compounds, and the distance, are unchecked. About a fifth of the library was added after this comparison: most of its magnets, ordered alloys and semimetals, every crystal of over 24 atoms, and those with Pr, Nd or a noble gas.", "properties": {"work of separation": {"bar": "missed, with an error in a change of 1.18 J/m², against a bar of 0.45 and 1.44 for predicting no change", "least_change_taken_as_resolved": "1.45 J/m²"}, "contact potential": {"bar": "missed, with an error in a change of 0.41 eV, against a bar of 0.30 and 0.82 for predicting no change", "least_change_taken_as_resolved": "0.45 eV"}}}, "warnings": ["Nothing tests how far the two crystals would react in time, or whether this interface could be grown. Other faces, endings or oxygen contents can give very different values."], "caution": "Some of these results are doubtful; see the notes after them.", "substrate": {"formula": "ScS", "space_group": "Fm-3m", "lattice_lengths_A": [5.205, 5.205, 5.205], "face": "(100)", "cells_in_the_ending": 1, "outer_planes_before_relaxing": "ScS, ScS at 2.6 Å", "on_the_relaxed_bare_face": "each element's outermost atom lies at a depth of 0.0 Å for S and 0.3 Å for Sc", "bare_work_function_eV": 2.7}, "film": {"formula": "BaNb7O9", "space_group": "P4/mmm", "lattice_lengths_A": [4.191, 4.191, 12.408], "face": "(001)", "cells_in_the_ending": 1, "outer_planes_before_relaxing": "NbO₂, Nb₂O at 2.1 Å", "on_the_relaxed_bare_face": "each element's outermost atom lies at a depth of 0.0 Å for O, 0.1 Å for Nb and 10.4 Å for Ba", "note": "The lattice lengths are the unstrained crystal's, and the bare levels the strained film's.", "bare_work_function_eV": 2.83}, "fit": "4 cells of BaNb₇O₉(001) on 5 of ScS(100), with [010] along [01-3], in 67.7 Å² and 118 atoms; the film is strained by −1.8% and −1.8% in the plane and +1.2% along its normal", "values": {"work_of_separation_J_per_m2": 1.23, "shortest_distance_across_A": 2.16, "contact_potential_eV": 0.13}, "standard_errors": {}, "definitions": {"work_of_separation_J_per_m2": "The energy to part the interface into two relaxed slabs, with the film still strained.", "shortest_distance_across_A": "The shortest distance between an atom of the substrate and one of the film.", "contact_potential_eV": "The film's work function less the substrate's, on the bare faces that join."}, "search": ["the learned potential PET-MAD, with D3's dispersion, relaxed 32 placings of 2 pairs of endings, and has a work of separation of 1.33 J/m² for this one", "ScS ends, before relaxing and in one cell of its face, in ScS, ScS at 2.6 Å", "BaNb₇O₉ ends, before relaxing and in one cell of its face, in NbO₂, Nb₂O at 2.1 Å"], "other_endings": ["in the same DFT with BaNb₇O₉ ending in BaO, NbO₂ at 2.0 Å, which ranks 0.58 J/m² behind: contact potential −1.69 eV and work of separation 0.66 J/m², with a bare work function of 1.02 eV for BaNb₇O₉ and O–Sc nearest across (its joined cell's furthest atom, of Sc, moved 0.77 Å)"], "bonding": "shortest distance across 2.16 Å (O–Sc, the film's atom first); contacts within 1.17 times their covalent radii and 0.7 Å of both atoms' shortest: O–Sc 11.8 per nm² at 2.16–2.31 Å, Nb–S 5.9 per nm² at 2.73 Å, Nb–Sc 5.9 per nm² at 2.93 Å", "structure": {"cell_A": [[3.68, 7.361, 0.0], [-7.361, 3.68, 0.0], [0.0, 0.0, 38.4]], "symbols": "Sc S Sc S Sc S Sc S Sc S Sc S Sc S Sc S Sc S Sc S Sc S Sc S Sc S Sc S Sc S Sc S Sc S Sc S Sc S Sc S Sc S Sc S Sc S Sc S Sc S Ba O O O Nb Nb Nb O Nb O O O Nb Nb Nb O O Ba O O O Nb Nb Nb O Nb O O O Nb Nb Nb O O Ba O O O Nb Nb Nb O Nb O O O Nb Nb Nb O O Ba O O O Nb Nb Nb O Nb O O O Nb Nb Nb O O", "substrate_atoms": 50, "positions_from_the_learned_potential_A": [[-3.68, 3.68, 7.78], [-1.84, 5.52, 7.48], [-1.84, 5.52, 10.16], [-3.68, 3.68, 10.25], [-3.68, 3.68, 12.79], [-1.84, 5.52, 12.79], [-1.84, 5.53, 15.33], [-3.68, 3.66, 15.43], [-3.53, 3.6, 18.08], [-1.84, 5.53, 17.9], [-3.68, 7.36, 7.78], [-1.84, 9.2, 7.48], [-1.84, 9.2, 10.16], [-3.68, 7.36, 10.25], [-3.68, 7.36, 12.79], [-1.84, 9.2, 12.79], [-1.87, 9.2, 15.37], [-3.71, 7.36, 15.42], [-3.76, 7.22, 18.09], [-1.98, 9.22, 17.94], [-3.68, 11.04, 7.78], [-5.52, 5.52, 7.48], [-5.52, 5.52, 10.16], [-3.68, 11.04, 10.25], [0.0, 0.0, 12.79], [-5.52, 5.52, 12.79], [-5.52, 5.49, 15.36], [0.0, 0.0, 15.38], [-0.01, 0.01, 19.4], [-5.55, 5.39, 17.93], [-0.0, 3.68, 7.78], [1.84, 5.52, 7.48], [1.84, 5.52, 10.16], [-0.0, 3.68, 10.25], [0.0, 3.68, 12.79], [1.84, 5.52, 12.79], [1.84, 5.56, 15.36], [0.02, 3.69, 15.42], [0.08, 3.83, 18.09], [1.86, 5.66, 17.93], [-0.0, 7.36, 7.78], [-1.84, 1.84, 7.48], [-1.84, 1.84, 10.16], [-0.0, 7.36, 10.25], [0.0, 7.36, 12.79], [-1.84, 1.84, 12.79], [-1.8, 1.85, 15.37], [-0.01, 7.39, 15.42], [-0.15, 7.45, 18.08], [-1.7, 1.83, 17.94], [-1.85, 5.53, 30.84], [0.91, 6.44, 30.92], [-0.93, 7.37, 28.95], [-0.01, 4.61, 28.95], [0.91, 6.45, 28.85], [-0.92, 7.36, 26.83], [-0.01, 4.61, 26.83], [-1.85, 5.52, 26.74], [0.89, 6.43, 24.65], [-0.94, 7.35, 24.64], [-0.03, 4.6, 24.65], [-1.85, 5.52, 22.59], [-0.84, 7.32, 22.46], [-0.01, 4.6, 22.47], [0.98, 6.25, 20.51], [-0.75, 7.4, 20.31], [0.02, 4.43, 20.32], [-3.69, 1.85, 30.84], [-0.93, 2.76, 30.92], [-2.77, 3.69, 28.95], [-1.85, 0.93, 28.95], [-0.93, 2.77, 28.85], [-2.76, 3.68, 26.83], [-1.85, 0.93, 26.83], [-0.01, 9.2, 26.74], [-0.94, 2.77, 24.78], [-2.76, 3.7, 24.64], [1.81, 8.29, 24.71], [-3.69, 1.85, 22.64], [-2.85, 3.72, 22.46], [1.8, 8.22, 22.57], [-1.13, 2.7, 20.48], [-2.94, 3.66, 20.3], [1.97, 8.09, 20.51], [1.83, 3.69, 30.84], [-2.77, 8.28, 30.92], [2.75, 5.53, 28.95], [-3.69, 6.45, 28.95], [-2.77, 8.29, 28.85], [2.76, 5.52, 26.83], [-3.69, 6.45, 26.83], [1.83, 3.68, 26.74], [-2.76, 8.28, 24.78], [2.75, 5.51, 24.71], [-3.67, 6.45, 24.65], [1.83, 3.69, 22.66], [2.73, 5.54, 22.58], [-3.69, 6.45, 22.47], [-2.57, 8.35, 20.48], [-4.41, 9.35, 20.52], [-3.72, 6.62, 20.32], [-0.01, 0.01, 30.84], [-4.61, 4.6, 30.92], [0.91, 1.85, 28.95], [-5.53, 2.77, 28.95], [-4.61, 4.61, 28.85], [0.92, 1.84, 26.83], [-5.53, 2.77, 26.83], [3.67, 7.36, 26.74], [-4.59, 4.62, 24.65], [0.92, 1.86, 24.71], [-5.51, 2.76, 24.71], [3.67, 7.37, 22.75], [-6.43, 5.51, 22.58], [-5.5, 2.84, 22.57], [-4.67, 4.8, 20.51], [0.71, 1.71, 20.52], [-5.67, 2.97, 20.51]], "relaxed_positions_A": [[-3.68, 3.68, 7.78], [-1.84, 5.52, 7.48], [-1.84, 5.52, 10.16], [-3.68, 3.68, 10.25], [-3.68, 3.68, 12.79], [-1.84, 5.52, 12.79], [-1.84, 5.52, 15.41], [-3.67, 3.66, 15.41], [-3.52, 3.61, 18.06], [-1.84, 5.52, 17.97], [-3.68, 7.36, 7.78], [-1.84, 9.2, 7.48], [-1.84, 9.2, 10.16], [-3.68, 7.36, 10.25], [-3.68, 7.36, 12.79], [-1.84, 9.2, 12.79], [-1.88, 9.19, 15.42], [-3.7, 7.35, 15.41], [-3.76, 7.2, 18.06], [-1.95, 9.26, 17.98], [-3.68, 11.04, 7.78], [-5.52, 5.52, 7.48], [-5.52, 5.52, 10.16], [-3.68, 11.04, 10.25], [0.0, 0.0, 12.79], [-5.52, 5.52, 12.79], [-5.51, 5.49, 15.42], [-0.0, 0.0, 15.38], [-0.0, 0.0, 19.4], [-5.58, 5.41, 17.98], [-0.0, 3.68, 7.78], [1.84, 5.52, 7.48], [1.84, 5.52, 10.16], [-0.0, 3.68, 10.25], [0.0, 3.68, 12.79], [1.84, 5.52, 12.79], [1.83, 5.56, 15.42], [0.02, 3.69, 15.41], [0.07, 3.84, 18.06], [1.9, 5.64, 17.98], [-0.0, 7.36, 7.78], [-1.84, 1.84, 7.48], [-1.84, 1.84, 10.16], [-0.0, 7.36, 10.25], [0.0, 7.36, 12.79], [-1.84, 1.84, 12.79], [-1.81, 1.85, 15.42], [-0.01, 7.38, 15.41], [-0.16, 7.44, 18.05], [-1.73, 1.78, 17.98], [-1.84, 5.53, 30.81], [0.91, 6.44, 30.89], [-0.92, 7.37, 28.92], [-0.01, 4.6, 28.92], [0.91, 6.44, 28.82], [-0.92, 7.36, 26.8], [-0.0, 4.61, 26.8], [-1.85, 5.52, 26.71], [0.92, 6.42, 24.63], [-0.9, 7.37, 24.62], [0.0, 4.58, 24.61], [-1.84, 5.52, 22.51], [-0.89, 7.34, 22.43], [-0.02, 4.57, 22.43], [0.97, 6.23, 20.47], [-0.7, 7.44, 20.3], [0.07, 4.38, 20.3], [-3.69, 1.85, 30.81], [-0.93, 2.76, 30.89], [-2.76, 3.68, 28.92], [-1.85, 0.92, 28.92], [-0.93, 2.76, 28.82], [-2.76, 3.68, 26.8], [-1.84, 0.92, 26.8], [-0.01, 9.2, 26.71], [-0.95, 2.76, 24.63], [-2.78, 3.68, 24.61], [1.84, 8.26, 24.69], [-3.68, 1.84, 22.58], [-2.8, 3.7, 22.43], [1.83, 8.28, 22.59], [-1.13, 2.71, 20.47], [-2.98, 3.61, 20.3], [2.01, 8.08, 20.56], [1.84, 3.69, 30.81], [-2.77, 8.28, 30.89], [2.76, 5.53, 28.92], [-3.69, 6.44, 28.92], [-2.77, 8.28, 28.82], [2.76, 5.52, 26.8], [-3.68, 6.45, 26.8], [1.83, 3.68, 26.71], [-2.74, 8.28, 24.63], [2.78, 5.53, 24.69], [-3.69, 6.46, 24.61], [1.84, 3.68, 22.58], [2.76, 5.52, 22.58], [-3.66, 6.48, 22.43], [-2.55, 8.34, 20.47], [-4.4, 9.37, 20.56], [-3.76, 6.66, 20.3], [-0.0, 0.01, 30.81], [-4.61, 4.6, 30.89], [0.92, 1.84, 28.92], [-5.53, 2.76, 28.92], [-4.61, 4.6, 28.82], [0.92, 1.84, 26.8], [-5.52, 2.77, 26.8], [3.67, 7.36, 26.71], [-4.6, 4.63, 24.63], [0.9, 1.84, 24.69], [-5.53, 2.78, 24.69], [3.68, 7.36, 22.71], [-6.44, 5.52, 22.58], [-5.52, 2.76, 22.59], [-4.66, 4.81, 20.47], [0.71, 1.67, 20.56], [-5.69, 2.97, 20.56]], "largest_force_eV_per_A": 0.046}, "notes_on_the_results": {"warnings": ["The joined cell has rearranged, moving an atom of Sc in ScS by 1.4 Å, and another search could end elsewhere."]}, "run_times": ["structure search with the learned potential PET-MAD and D3 (118 atoms): 259 s on 16 vCPUs (AMD EPYC).", "r²SCAN+rVV10 relaxation of a slab in our DFT code, 5 runs (50 to 118 atoms): 24 to 272 s each on 16 vCPUs (AMD EPYC, Intel Xeon).", "r²SCAN+rVV10 single point of a slab in our DFT code, 5 runs (50 to 118 atoms): 19 to 204 s each on 16 vCPUs (AMD EPYC, Intel Xeon)."]}